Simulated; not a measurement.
{"material": "amorphous SiO₂/largely crystalline HfO₂ with an oxide layer of 50% Tl and 50% Y", "family": "dipole layers between amorphous silica and largely crystalline hafnia", "design": {"dopant": "Y", "codopant": "Tl", "share": 50}, "added_cations_1e14_per_cm2": {"Tl": 3.63, "Y": 3.63}, "method": "Learned potentials made this structure. NEP89 quenched the two films, and PET-MAD relaxed them, and then, with every mass set to 25 u, melted the middle of the stack at 5000 K, held it at 3200 K for 4.5 ps, cooled it to 1400 K in 9 ps and then to 100 K, and relaxed it. r²SCAN at 500 eV (PAW, Γ point, dipole correction) then relaxed it for up to 12 steps, towards 0.12 eV/Å. Atoms tagged 0 stayed where the potentials put them, and those tagged 2 moved as one body. The undoped stacks' and crystalline oxides' values were calculated beforehand in the DFT code, with the same PAW files. A threshold shift is the vacuum step of a blank, which is the same stack with a layer of HfO₂, less this stack's.", "check_against_measurements": "This method missed its check: for six elements, differences between mean shifts were 0.32 V off, where 0.25 was allowed and predicting no change gives 0.44. That supports a large change's direction, and not its size. The other quantities are unchecked. No measured shift was compared for Tl. Measured with Y alone, in other stacks: −0.14 V for 0.1 nm of its oxide, and −0.22 V for 0.7 nm (Zheng et al., IEEE Transactions on Electron Devices, 2022).", "limits": "There is no silicon channel, gate metal or fixed charge, and the layer was put at the interface by hand. The potentials have no explicit long-range electrostatics. PET-MAD's energies favour large dipoles more than r²SCAN's do, so it probably exaggerates differences between layers. The slab's free faces can set its gap. The melt's height is fixed by an assumed volume for each oxide, which the added thickness mostly repeats.", "note": "This is one small glass. Its step scatters from glass to glass by 0.6 to 1.2 V, depending on the layer, so only the mean of many is a prediction. A state's shares are as the DFT code divides it among the atoms, and another division would give other shares.", "zero_of_the_shifts": "The blank only adds HfO₂ to HfO₂, which should shift nothing, yet its vacuum step lies 0.26 ± 0.05 V from that of the stack with no layer, for an unknown cause. So the zero of these shifts is unsure by about that much, and those from the blank were mostly more negative than the measured ones.", "threshold_shift_of_all_cells_V": {"mean": -0.823, "standard_error": 0.08, "cells": 124, "mean_from_the_stack_with_no_layer": -0.56}, "r2SCAN": {"vacuum_step_hafnia_less_silica_eV": -0.135, "slab_gap_eV": 3.078, "highest_filled_state_shares": {"O": 0.96, "Si": 0.0, "Hf": 0.04, "Tl": 0.0, "Y": 0.0}, "lowest_empty_state_shares": {"O": 0.35, "Si": 0.02, "Hf": 0.01, "Tl": 0.57, "Y": 0.05}, "threshold_shift_V": -0.955, "largest_force_left_eV_per_angstrom": 0.131, "dopants": {"Tl": {"effective_coordination_number": 3.99, "oxygen_bond_angstrom": 2.714, "share_of_its_oxygens_on_Si": 0.56, "share_of_its_oxygens_on_Hf": 0.62}, "Y": {"effective_coordination_number": 5.47, "oxygen_bond_angstrom": 2.262, "share_of_its_oxygens_on_Si": 0.33, "share_of_its_oxygens_on_Hf": 0.71}}, "Si_O_Si_bridges": 44, "oxygens_on_one_Si": 8, "O_O_bonds": 0}, "structure_from_the_learned_potentials": {"cell_angstrom": [10.5, 10.5, 29.0], "elements": "O O O Si O O Si Si O O O O O O Si O O Si Si O O O Si O O Si Si Si Si O O O Si Si O O O O O O O O O Si O Si O O O O O O Si Si Si O Si O Si O Si O O Si O Si Si O O O O O O O Hf Hf O O O Hf O O O Hf O Hf Hf O O O O Hf O Hf O O Hf O Hf O Hf O O Hf O Hf O O O O O O Hf O O O O Hf Hf Hf O O O O O Hf O Hf O O O Hf Hf Hf O O Hf O Hf O O O O O O Tl Tl O Tl O Y Y O O Y O Y Tl O O", "tags": "0101010001001100011110011111000000101000011100110011001110000000111100112121111221111222211111112111122221221222211122112221111212112112212211211111111111111111", "positions_angstrom": [[1.491, 1.993, 8.849], [2.013, 4.413, 9.989], [9.067, 2.102, 5.343], [5.678, 10.412, 12.842], [9.126, 8.83, 7.501], [8.916, 0.384, 12.131], [10.117, 4.784, 8.225], [3.852, 3.66, 6.512], [1.049, 8.034, 7.567], [4.992, 8.424, 10.174], [8.272, 7.332, 5.5], [5.706, 0.946, 8.07], [7.496, 1.763, 10.134], [0.326, 10.117, 9.07], [5.2, 6.271, 7.127], [8.322, 10.027, 5.305], [3.523, 3.583, 8.072], [0.767, 0.939, 9.859], [9.515, 9.971, 13.308], [8.581, 3.068, 12.277], [7.492, 7.321, 10.232], [2.605, 4.09, 5.6], [10.39, 8.672, 8.503], [1.835, 0.545, 11.027], [9.127, 6.536, 12.007], [8.701, 1.792, 11.324], [6.576, 8.724, 10.405], [9.524, 7.572, 13.262], [1.323, 4.971, 5.974], [8.034, 4.657, 5.697], [4.728, 7.453, 6.121], [4.507, 6.543, 8.574], [7.152, 0.854, 8.821], [3.943, 8.838, 6.416], [2.686, 7.064, 10.249], [4.949, 4.838, 6.422], [9.579, 5.181, 9.79], [9.481, 3.463, 7.521], [6.614, 1.457, 5.624], [8.233, 0.871, 7.602], [0.058, 4.29, 5.235], [7.167, 9.807, 9.369], [2.72, 2.259, 12.856], [3.818, 7.808, 9.267], [1.112, 4.947, 7.602], [1.286, 8.006, 5.955], [10.057, 1.837, 10.424], [3.626, 2.336, 10.379], [4.82, 10.1, 5.99], [6.773, 6.34, 7.388], [9.928, 6.552, 14.398], [10.059, 7.758, 9.786], [9.26, 3.594, 5.904], [5.319, 1.043, 6.48], [2.633, 3.08, 9.301], [0.032, 8.772, 12.749], [3.146, 1.327, 11.609], [9.29, 6.03, 7.585], [9.034, 8.709, 5.876], [0.013, 8.662, 5.227], [8.076, 6.075, 6.504], [2.578, 8.879, 5.566], [1.52, 6.485, 5.477], [8.101, 0.973, 5.979], [6.554, 9.381, 11.872], [2.444, 5.601, 11.045], [9.018, 6.674, 10.36], [8.416, 8.73, 13.767], [3.565, 8.89, 7.996], [4.25, 2.17, 6.084], [4.304, 0.292, 11.989], [6.45, 1.262, 13.228], [6.897, 5.414, 23.067], [7.688, 2.03, 18.283], [4.185, 5.651, 23.167], [4.911, 8.89, 19.192], [1.351, 5.426, 12.274], [9.703, 10.33, 18.821], [7.404, 4.301, 19.954], [4.301, 1.748, 23.206], [8.209, 0.299, 23.209], [4.251, 0.294, 18.913], [4.936, 2.643, 18.544], [8.291, 8.712, 19.075], [1.756, 0.475, 19.606], [6.966, 7.341, 22.38], [1.402, 3.607, 21.598], [5.263, 7.364, 23.6], [10.482, 3.531, 23.186], [1.041, 4.057, 14.739], [10.052, 0.236, 14.584], [2.609, 4.111, 13.527], [6.693, 7.39, 18.844], [9.779, 10.444, 16.625], [8.29, 1.43, 20.889], [3.981, 4.344, 14.835], [9.559, 9.121, 23.002], [1.8, 6.768, 19.986], [2.797, 5.658, 18.652], [5.59, 9.481, 17.335], [9.368, 1.843, 19.172], [8.025, 8.099, 23.773], [8.312, 6.224, 21.236], [9.175, 5.151, 22.76], [5.692, 1.998, 21.773], [3.053, 1.979, 18.924], [2.715, 2.158, 22.125], [4.895, 5.438, 21.352], [1.384, 5.357, 17.334], [2.33, 5.064, 22.604], [2.979, 0.04, 23.366], [8.484, 9.055, 21.292], [6.387, 3.92, 21.619], [3.424, 7.754, 18.43], [3.309, 9.362, 21.018], [2.495, 3.837, 19.801], [10.258, 6.811, 23.246], [4.174, 8.978, 22.836], [6.658, 5.754, 17.322], [4.506, 3.49, 16.602], [4.632, 3.698, 23.681], [5.493, 0.059, 23.326], [8.02, 3.338, 22.665], [10.122, 3.746, 18.89], [8.686, 5.35, 17.492], [9.098, 5.424, 19.501], [4.582, 5.26, 17.747], [9.386, 1.843, 22.543], [0.922, 9.265, 16.87], [0.207, 0.393, 23.154], [6.429, 4.058, 16.252], [6.056, 0.982, 17.916], [6.829, 0.158, 21.701], [10.327, 3.942, 16.743], [6.749, 10.186, 19.554], [2.878, 7.391, 23.062], [1.688, 0.262, 21.633], [9.81, 7.418, 19.291], [1.294, 6.868, 21.855], [5.799, 8.812, 21.433], [0.284, 1.942, 21.025], [0.017, 5.125, 21.151], [0.836, 8.837, 21.969], [8.589, 8.802, 17.082], [9.02, 3.7, 15.23], [3.232, 0.146, 15.451], [5.89, 4.123, 10.856], [5.3, 1.681, 16.086], [4.977, 6.828, 13.82], [6.451, 6.879, 15.8], [6.862, 9.006, 15.671], [9.854, 4.545, 13.411], [10.243, 1.91, 17.138], [2.684, 2.567, 17.13], [7.258, 2.312, 15.016], [5.296, 9.519, 14.138], [1.282, 8.801, 18.927], [1.688, 7.292, 15.515], [3.741, 5.066, 11.883], [7.752, 0.533, 16.107]]}, "structure_after_r2SCAN": {"cell_angstrom": [10.5, 10.5, 29.0], "elements": "O O O Si O O Si Si O O O O O O Si O O Si Si O O O Si O O Si Si Si Si O O O Si Si O O O O O O O O O Si O Si O O O O O O Si Si Si O Si O Si O Si O O Si O Si Si O O O O O O O Hf Hf O O O Hf O O O Hf O Hf Hf O O O O Hf O Hf O O Hf O Hf O Hf O O Hf O Hf O O O O O O Hf O O O O Hf Hf Hf O O O O O Hf O Hf O O O Hf Hf Hf O O Hf O Hf O O O O O O Tl Tl O Tl O Y Y O O Y O Y Tl O O", "tags": "0101010001001100011110011111000000101000011100110011001110000000111100112121111221111222211111112111122221221222211122112221111212112112212211211111111111111111", "positions_angstrom": [[1.491, 1.993, 8.849], [2.02, 4.426, 9.959], [9.067, 2.102, 5.343], [5.709, 10.528, 12.664], [9.126, 8.83, 7.501], [9.019, 0.407, 12.119], [10.117, 4.784, 8.225], [3.852, 3.66, 6.512], [1.049, 8.034, 7.567], [5.024, 8.427, 10.152], [8.272, 7.332, 5.5], [5.706, 0.946, 8.07], [7.51, 1.74, 10.132], [0.315, 10.119, 9.085], [5.2, 6.271, 7.127], [8.322, 10.027, 5.305], [3.523, 3.583, 8.072], [0.746, 0.961, 9.856], [9.793, 9.974, 13.181], [8.605, 3.065, 12.292], [7.504, 7.325, 10.189], [2.605, 4.09, 5.6], [10.39, 8.672, 8.503], [1.777, 0.612, 11.063], [9.127, 6.519, 11.962], [8.719, 1.789, 11.321], [6.607, 8.728, 10.355], [9.69, 7.584, 13.133], [1.323, 4.971, 5.974], [8.034, 4.657, 5.697], [4.728, 7.453, 6.121], [4.507, 6.543, 8.574], [7.152, 0.854, 8.821], [3.943, 8.838, 6.416], [2.664, 7.121, 10.186], [4.949, 4.838, 6.422], [9.579, 5.159, 9.78], [9.481, 3.463, 7.521], [6.614, 1.457, 5.624], [8.233, 0.871, 7.602], [0.058, 4.29, 5.235], [7.185, 9.788, 9.29], [2.872, 2.318, 12.822], [3.839, 7.824, 9.257], [1.112, 4.947, 7.602], [1.286, 8.006, 5.955], [10.035, 1.89, 10.367], [3.627, 2.316, 10.334], [4.82, 10.1, 5.99], [6.773, 6.34, 7.388], [10.171, 6.585, 14.252], [10.065, 7.724, 9.751], [9.26, 3.594, 5.904], [5.319, 1.043, 6.48], [2.632, 3.083, 9.292], [0.145, 8.724, 12.442], [3.149, 1.333, 11.578], [9.29, 6.03, 7.585], [9.034, 8.709, 5.876], [0.013, 8.662, 5.227], [8.076, 6.075, 6.504], [2.578, 8.879, 5.566], [1.52, 6.485, 5.477], [8.101, 0.973, 5.979], [6.638, 9.461, 11.781], [2.481, 5.655, 10.962], [9.011, 6.66, 10.324], [8.676, 8.773, 13.707], [3.565, 8.89, 7.996], [4.25, 2.17, 6.084], [4.285, 0.243, 11.844], [6.392, 1.475, 12.864], [7.168, 5.618, 22.758], [8.104, 1.97, 17.756], [4.456, 5.855, 22.858], [5.148, 9.102, 18.986], [1.411, 5.49, 12.187], [10.066, 10.453, 18.565], [7.652, 4.496, 19.619], [4.573, 1.952, 22.897], [8.48, 0.503, 22.9], [4.573, 0.579, 18.891], [5.232, 2.92, 18.34], [8.56, 8.923, 18.813], [2.03, 0.703, 19.288], [7.238, 7.545, 22.071], [1.674, 3.811, 21.288], [5.535, 7.568, 23.29], [10.754, 3.735, 22.877], [1.247, 4.167, 14.617], [10.729, 0.125, 14.28], [2.796, 4.206, 13.409], [6.921, 7.632, 18.567], [10.081, 10.623, 16.261], [8.562, 1.647, 20.552], [4.268, 4.486, 14.582], [9.831, 9.325, 22.693], [2.054, 6.98, 19.674], [3.076, 5.882, 18.362], [5.772, 9.82, 17.117], [9.716, 1.95, 18.862], [8.297, 8.303, 23.464], [8.583, 6.428, 20.926], [9.446, 5.354, 22.451], [5.964, 2.201, 21.464], [3.324, 2.21, 18.699], [2.987, 2.361, 21.815], [5.167, 5.642, 21.043], [1.66, 5.55, 17.076], [2.602, 5.267, 22.294], [3.251, 0.244, 23.057], [8.756, 9.258, 20.982], [6.658, 4.123, 21.309], [3.711, 7.976, 18.147], [3.57, 9.513, 20.708], [2.752, 4.067, 19.497], [10.53, 7.014, 22.937], [4.446, 9.181, 22.527], [6.926, 5.968, 17.071], [4.848, 3.679, 16.363], [4.904, 3.902, 23.372], [5.764, 0.262, 23.017], [8.291, 3.542, 22.356], [10.365, 3.888, 18.6], [8.946, 5.555, 17.219], [9.375, 5.602, 19.209], [4.862, 5.457, 17.463], [9.658, 2.046, 22.234], [1.158, 9.342, 16.58], [0.479, 0.597, 22.844], [6.714, 4.313, 15.93], [6.265, 1.232, 17.815], [7.1, 0.362, 21.391], [10.602, 4.091, 16.489], [7.04, 10.382, 19.293], [3.15, 7.595, 22.753], [1.96, 0.465, 21.324], [10.047, 7.594, 18.962], [1.566, 7.072, 21.546], [6.071, 9.016, 21.124], [0.564, 2.134, 20.719], [0.289, 5.319, 20.835], [1.108, 9.041, 21.66], [8.76, 9.147, 16.836], [9.246, 3.798, 15.039], [3.428, 0.263, 15.381], [5.938, 3.71, 11.187], [5.716, 1.863, 15.912], [5.704, 6.648, 13.476], [6.712, 7.128, 15.573], [7.048, 9.275, 15.447], [10.04, 4.599, 13.244], [10.637, 2.039, 16.846], [3.048, 2.71, 16.865], [7.508, 2.462, 14.673], [5.419, 9.699, 14.004], [1.498, 8.987, 18.641], [1.988, 7.467, 15.193], [3.801, 5.163, 11.766], [8.344, 0.602, 15.177]]}, "run_times": ["melt and quench of 2 cells with the learned potential PET-MAD, 64 runs (160 atoms): 2,143 to 5,660 s each on 4 vCPUs (AMD EPYC, Intel Xeon).", "r²SCAN relaxation, 124 runs (160 atoms): 97 to 1,588 s each on 16 vCPUs (AMD EPYC, Intel Xeon).", "HSE06 single point, 4 runs (160 atoms): 531 to 1,010 s each on 16 vCPUs (AMD EPYC, Intel Xeon)."]}